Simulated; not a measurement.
{"formula": "C16H14Ag2CuN6", "space_group": "C2/c", "property": "electric field gradients and quadrupole couplings", "method": {"name": "r²SCAN+rVV10", "program": "dft", "known_error": "In our tests on 74 crystals, none a known magnet or with a U, 83 quadrupole couplings lay typically 10% from the measured ones, but small ones can be far off, and in four salts with nearly degenerate d orbitals Fe's Mössbauer splittings were mostly 1.6 to 3 times too large."}, "notes": ["The gradients are for atoms at rest. Vzz is the tensor's principal value of largest size. A coupling is the size of eQVzz/h, for the isotope's tabulated quadrupole moment Q (Stone, IAEA, INDC(NDS)-0833, 2021). A site's number counts its element's sites in the structure's order.", "The gradients are those of the magnetic state, whose order, uneven filling of the orbitals or slight distortion can give a site a gradient or an asymmetry that the structure's symmetry forbids. Where it makes a site's atoms differ, the largest is given. An NQR line leaves out the hyperfine field of that order, which would split it.", "Our tests had no ²H, and no ¹⁴N in a molecule. Where water or a CH₃, NH₃ or NH₄ group turns, a measured coupling is an average, and can be far smaller.", "The remaining notes are on the crystal's structure and ground state.", "Without a U, the gap in r²SCAN+rVV10 of a compound with moments on an open d shell can be several times too narrow.", "r²SCAN+rVV10 can choose the wrong magnetic order, or give one to a crystal that really has none."], "caution": "Some of these results are doubtful; see the notes after them.", "structure": {"cell": {"a": 11.252, "b": 17.668, "c": 9.468, "beta": 107.55}, "sites": [["Cu", "4e", 0, 0.0749, 0.25], ["Ag", "4c", 0.25, 0.25, 0], ["Ag", "4e", 0, 0.7833, 0.25], ["C", "4e", 0, 0.6684, 0.25], ["C", "4e", 0, 0.8987, 0.25], ["C", "8f", 0.0891, 0.4008, 0.1255], ["C", "8f", 0.1598, 0.1822, 0.1082], ["C", "8f", 0.1706, 0.1469, 0.5091], ["C", "8f", 0.183, 0.0173, 0.5303], ["C", "8f", 0.1851, 0.4074, 0.2731], ["C", "8f", 0.2268, 0.478, 0.3334], ["C", "8f", 0.2391, 0.344, 0.3558], ["N", "4e", 0, 0.6026, 0.25], ["N", "4e", 0, 0.9644, 0.25], ["N", "8f", 0.1068, 0.1441, 0.1687], ["N", "8f", 0.1322, 0.0786, 0.4519], ["H", "8f", 0.0219, 0.447, 0.1077], ["H", "8f", 0.0398, 0.3468, 0.1121], ["H", "8f", 0.1323, 0.4044, 0.0364], ["H", "8f", 0.1267, 0.1952, 0.4436], ["H", "8f", 0.1494, 0.0369, 0.9818], ["H", "8f", 0.1875, 0.4704, 0.7765], ["H", "8f", 0.2116, 0.2874, 0.3149]], "relaxed_in": "r²SCAN+rVV10", "starting_structure": "a measured one from the Crystallography Open Database"}, "values": {"sites": {"Cu": {"Vzz_1e21_V_per_m2": 19.7, "asymmetry": 0.26, "Vzz_axis": "towards a neighbouring N", "isotope": "63Cu", "quadrupole_coupling_size_MHz": 105, "highest_NQR_line_MHz": 52.9}, "Ag1": {"Vzz_1e21_V_per_m2": -33.6, "asymmetry": 0.16}, "Ag2": {"Vzz_1e21_V_per_m2": -34.4, "asymmetry": 0.05}, "C1": {"Vzz_1e21_V_per_m2": -5.58, "asymmetry": 0.02}, "C2": {"Vzz_1e21_V_per_m2": -6.05, "asymmetry": 0.02}, "C3": {"Vzz_1e21_V_per_m2": 0.84, "asymmetry": 0.29}, "C4": {"Vzz_1e21_V_per_m2": -5.98, "asymmetry": 0.01}, "C5": {"Vzz_1e21_V_per_m2": 2.87, "asymmetry": 0.88}, "C6": {"Vzz_1e21_V_per_m2": 3.19, "asymmetry": 0.94}, "C7": {"Vzz_1e21_V_per_m2": 4.12, "asymmetry": 0.14}, "C8": {"Vzz_1e21_V_per_m2": 3.03, "asymmetry": 0.12}, "C9": {"Vzz_1e21_V_per_m2": 2.63, "asymmetry": 0.1}, "N1": {"Vzz_1e21_V_per_m2": -9.13, "asymmetry": 0.02, "isotope": "14N", "quadrupole_coupling_size_MHz": 4.51, "highest_NQR_line_MHz": 3.41}, "N2": {"Vzz_1e21_V_per_m2": -5.43, "asymmetry": 0.03, "isotope": "14N", "quadrupole_coupling_size_MHz": 2.69, "highest_NQR_line_MHz": 2.03}, "N3": {"Vzz_1e21_V_per_m2": -6.27, "asymmetry": 0.09, "isotope": "14N", "quadrupole_coupling_size_MHz": 3.1, "highest_NQR_line_MHz": 2.4}, "N4": {"Vzz_1e21_V_per_m2": -4.97, "asymmetry": 0.02, "isotope": "14N", "quadrupole_coupling_size_MHz": 2.46, "highest_NQR_line_MHz": 1.85}, "H1": {"Vzz_1e21_V_per_m2": 2.76, "asymmetry": 0.03, "isotope": "2H", "quadrupole_coupling_size_MHz": 0.191, "highest_NQR_line_MHz": 0.145}, "H2": {"Vzz_1e21_V_per_m2": 2.82, "asymmetry": 0.04, "isotope": "2H", "quadrupole_coupling_size_MHz": 0.195, "highest_NQR_line_MHz": 0.148}, "H3": {"Vzz_1e21_V_per_m2": 2.75, "asymmetry": 0.01, "isotope": "2H", "quadrupole_coupling_size_MHz": 0.19, "highest_NQR_line_MHz": 0.143}, "H4": {"Vzz_1e21_V_per_m2": 2.84, "asymmetry": 0.08, "isotope": "2H", "quadrupole_coupling_size_MHz": 0.196, "highest_NQR_line_MHz": 0.151}, "H5": {"Vzz_1e21_V_per_m2": 2.83, "asymmetry": 0.07, "isotope": "2H", "quadrupole_coupling_size_MHz": 0.195, "highest_NQR_line_MHz": 0.15}, "H6": {"Vzz_1e21_V_per_m2": 2.78, "asymmetry": 0.08, "isotope": "2H", "quadrupole_coupling_size_MHz": 0.192, "highest_NQR_line_MHz": 0.148}, "H7": {"Vzz_1e21_V_per_m2": 2.84, "asymmetry": 0.07, "isotope": "2H", "quadrupole_coupling_size_MHz": 0.196, "highest_NQR_line_MHz": 0.15}}}, "ground_state": {"method": "r²SCAN+rVV10", "program": "dft", "energy_above_hull_meV_per_atom": 278, "magnetic_order": "ferromagnetic", "kind_of_order_is_decided_in_this_method": false}, "notes_on_the_results": {"notes": ["By Löwdin's projections, Cu's d orbitals hold 9.28 electrons, and dxy + dx²−y² − (dxz + dyz)/2 − dz² is +0.53, with z along the axis of Vzz. These counts move charge from anions to cations, so they compare only between sites with like neighbours, and to about 0.03 electron. A positive imbalance makes Vzz more positive, but uneven p orbitals, which aren't counted, often outweigh it.", "Where the asymmetry is near 1, Vzz's sign and axis say little.", "The remaining notes are on the crystal's structure and ground state.", "Its volume ends 6% smaller than in the measured structure from which it began.", "The magnetic order is undecided, since the lowest states are too close to rank with confidence."]}, "run_times": {"this_property": ["r²SCAN+rVV10 single point with electric field gradients (78 atoms, 48 k-points, spin-polarised): 57 s on 16 vCPUs (AMD EPYC).", "r²SCAN+rVV10 single point (78 atoms, 48 k-points, spin-polarised): 2.0 min on 16 vCPUs (AMD EPYC).", "Together these used 48 vCPU-minutes."]}}